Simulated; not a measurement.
{"formula": "InSb", "space_group": "F-43m", "property": "sound speeds, the Debye temperature, and rough estimates of the thermal conductivity", "method": {"name": "Christoffel's equation for sound, starting from the crystal as relaxed in LAK", "program": "VASP 6.6.1", "run_in": "LAK", "by_quantity": ["Debye temperature, longitudinal speed of sound, transverse speed of sound: LAK, from the elastic constants"], "in_general": "The elastic constants, from strained cells in the ground state's own method, give the speeds and the Debye temperature. Cahill's model gives the conductivity of a glass, and Slack's formula a rough one for the crystal, with no scattering calculated and the anharmonicity guessed from Poisson's ratio. In our test on 51 measured crystals, with r²SCAN's elastic constants, Slack's was typically off by a factor of 2.6, either way. The ground state's own program gives the stresses. Our own scripts fit the elastic constants to them, and apply the published formulas."}, "structure": {"cell": {"a": 6.712}, "sites": [["In", "4a", 0, 0, 0], ["Sb", "4c", 0.25, 0.25, 0.25]], "relaxed_in": "LAK", "starting_structure": "a measured one from the Crystallography Open Database"}, "values": {"longitudinal_sound_speed_of_a_polycrystal_in_km/s": 3.58, "shear_sound_speed_of_a_polycrystal_in_km/s": 2.06, "Debye_mean_of_the_sound_speeds_in_km/s": 2.26, "highest_sound_speed_in_any_direction_in_km/s": 3.82, "lowest_sound_speed_in_any_direction_in_km/s": 1.67, "acoustic_impedance_of_a_polycrystal_in_MRayl": 18.6, "Debye_temperature_from_the_elastic_constants_in_K": 201, "least_lattice_thermal_conductivity_at_300_K_by_Cahill's_model_in_W/(m_K)": 0.37, "lattice_thermal_conductivity_at_300_K_by_Slack's_formula_in_W/(m_K)": null}, "notes_on_the_results": {"notes": ["Sound, from the elastic constants by VASP's LAK: in a polycrystal 3.58 km/s lengthwise and 2.06 in shear, from a bulk modulus of 37.1 GPa, a shear modulus of 22.0 GPa and a density of 5.20 g/cm³. Its acoustic impedance is 18.6 MRayl.", "The three waves' speeds in km/s are 3.30, 2.36 and 2.36 along a. Over all directions they range from 1.67 to 3.82.", "Debye temperature: 201 K, from a mean speed of 2.26 km/s, which is over the single crystal's directions and weights the slowest waves most.", "Cahill's model gives 0.37 W/(m K) at 300 K for the conductivity that its lattice would have as a glass, which is roughly the least that it could have.", "In LAK it is a metal, whose electrons carry and scatter heat, so Slack's estimate is left out."]}, "run_times": {"this_calculation": ["The learned potential PET-OMat, finite-difference Hessian to precondition DFT's relaxation, 2 runs (2 atoms): 11 s each on 4 vCPUs (AMD EPYC).", "VASP, LAK relaxation in a fixed cell for the elastic constants, 2 runs (2 atoms, 17×17×17 k-mesh, 3 steps): 11 to 12 min each on 16 vCPUs (AMD EPYC).", "Together these used 6.2 vCPU-hours."]}}